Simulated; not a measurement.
{"formula": "Ba2Sr3Ag2", "space_group": "C2/m", "property": "plasma frequency and Fermi velocity", "method": {"name": "r²SCAN", "program": "The DFT code and BoltzTraP2 26.3.1", "known_error": "In our tests on 28 metals, its plasma frequencies missed the measured ones by 13% in the median and were mostly too high, most of all in the magnets Fe and FeSn, at 1.7 and 2.6 times the measured."}, "notes": ["BoltzTraP2 interpolated the bands from 551 irreducible k-points. The sums over the Fermi surface are at 300 K, without spin–orbit coupling. The plasma frequency is Drude's, unscreened. All electrons are taken to have one mean free path λ, which isn't calculated. Correlations that make electrons heavier are left out.", "These are the figures of the magnetic order that is given, and can change much with that order.", "The remaining notes are on the crystal's structure and ground state.", "r²SCAN can give a metal moments that are too large, or that the real one lacks, and can choose the wrong order."], "caution": "The crystal's structure or ground state is in some doubt; see the notes after the results.", "structure": {"cell": {"a": 14.48, "b": 4.484, "c": 10.8, "beta": 117.74}, "sites": [["Ba", "4i", 0.3321, 0, 0.1995], ["Sr", "2a", 0, 0, 0], ["Sr", "4i", 0.1209, 0, 0.4288], ["Ag", "4i", 0.3361, 0, 0.7633]], "relaxed_in": "r²SCAN", "starting_structure": "a calculated one from the Alexandria database"}, "values": {"plasma_frequency_eV": 1.89, "rms_fermi_velocity_1e5_m_per_s": 2.79, "resistivity_times_mean_free_path_1e-16_ohm_m2": 42.0, "lowest_plasma_frequency_eV": 1.78, "highest_plasma_frequency_eV": 1.95, "resistivity_times_mean_free_path_along_best_axis_1e-16_ohm_m2": 39.8, "resistivity_times_mean_free_path_along_worst_axis_1e-16_ohm_m2": 44.0, "spin_polarisation_of_current_percent": -15}, "ground_state": {"method": "r²SCAN", "program": "dft", "energy_above_hull_meV_per_atom": 22, "magnetic_order": "ferromagnetic", "kind_of_order_is_decided_in_this_method": false}, "notes_on_the_results": {"notes": ["The plasma frequency is 1.95 eV along b, 1.92 at 17° from a and 1.78 at 17° from the normal to the ab plane, with a root mean square of 1.89.", "The resistivity times λ is 39.8 × 10⁻¹⁶ Ω m² along a, 42.5 along b and 44.0 normal to the ab plane, with a harmonic mean of 42.0.", "The mean plasma frequency is 1.23 eV for the majority spin and 1.43 eV for the minority spin, which add in squares. In these sums the two spins have 0.29 and 0.48 states per eV and atom, with root-mean-square velocities of 2.96 and 2.68 × 10⁵ m/s. With one relaxation time, the current's spin polarisation is 15%, in favour of the minority spin.", "The remaining notes are on the crystal's structure and ground state.", "The magnetic order is undecided, since no order with opposed spins was tried."]}, "run_times": {"this_property": ["r²SCAN single point with band energies, 5 runs (7 atoms, 288 k-points, spin-polarised): from 41 s (bands at 85 k-points) to 57 s (bands at 320 k-points) on 16 vCPUs (AMD EPYC), summing to 4.2 min.", "BoltzTraP2, band interpolation and Boltzmann transport, 3 runs (7 atoms): from 3 s (11 bands, 85 irreducible k-points) to 3 s (12 bands, 551 irreducible k-points) on 4 vCPUs (AMD EPYC), summing to 9 s.", "Together these used 68 vCPU-minutes."]}}